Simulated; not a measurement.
{"fragment": "SiFCH3", "formula": "SiCH3F", "face": "C54-TiSi₂(111)", "about": "Part of a network of reactions for the thermal atomic layer deposition of TiSi2 on itself. The slab was cut from the crystal at rev-vdW-DF2's lattice (a = 4.805, b = 8.267, c = 8.541 Å), and is 6.9 Å thick, with its lowest 42% of atoms held and Si outermost. In rev-vdW-DF2 it had the lowest surface energy of 26 endings of 9 low-index faces that aren't polar, each in its smallest cell, at chemical potentials midway between those of the film's equilibria with its two neighbouring solids. In rev-vdW-DF2's tests of this slab with Cl, CO and an adatom, a finer k-mesh than the energies' moved an energy of adsorption by up to 0.01 eV (1.1%), a wider cell (where the site was the same) by 0.006 eV (0.5%), and more held layers by 0.04 eV (3.5%), where the percentages are of those energies' mean size. The film is taken to be this form of the crystal, though it may grow in another, or be amorphous.", "method": "Plane-wave PAW DFT. rev-vdW-DF2 made the structures and vibrations, from starts that learned potentials proposed, and r²SCAN+rVV10, optB88-vdW and RPBE are single points on those structures. optB88-vdW is close kin to rev-vdW-DF2, so their agreement shows little, and RPBE has no dispersion, so it binds large fragments too weakly. A star marks what is adsorbed. Each fragment is alone in its cell on a clean face, where a film that grows is crowded and rough. Energies are electronic, with no zero-point energy unless they say so. The slab is Ti24Si48, with its lowest 30 atoms held, in a cell of 1.36 nm² by 22.5 Å, with a dipole correction. Its k-mesh is 2×2 shifted for structures and 3×3 for energies, which are extrapolated from a Gaussian smearing of 0.2 eV. Each energy had a search for lower electronic states. rev-vdW-DF2's also tested for a magnet, and the other methods have spin only where it found one. Free molecules and solids were relaxed in rev-vdW-DF2 too, in cells and meshes of their own, and each method has one cutoff for them and the slab. Atoms count as bonded within 1.22 times the sum of their covalent radii plus 0.1 Å, and hollows of different stacking aren't told apart. Wavenumbers are with the slab held still, so by the reduced mass the stretch of a bond to one of its atoms is too low, by up to about half where that atom is much the lighter.", "search": "The learned potential PET-MAD relaxed 112 starts, which were made by docking it at random sites. It then tried 64 changes to the lowest. Another learned potential relaxed 144 more starts. DFT relaxed 5 of the proposed structures.", "known_errors": ["Against 9 binding energies of H, O and small molecules on Ru, Rh and Ir, derived from measurements, the mean absolute error was 0.33 eV (29% of the mean size) in rev-vdW-DF2, 0.49 (43%) in r²SCAN+rVV10, 0.33 (29%) in optB88-vdW and 0.29 (25%) in RPBE. In rev-vdW-DF2, all of them were too strong. RPBE's error is mostly that of NH₃ and two alkanes, which it binds too weakly or not at all. In rev-vdW-DF2, 7 differences between them of over 0.2 eV (0.61 on average) were 25% off, and 100% had the right sign. So rev-vdW-DF2 missed our pass mark (0.2 eV and 25%, with differences under 50% off and 85% right in sign). Trends between faces are barely tested. No measured case had a halogen, a precursor or a large ligand, or was on Mo or a compound.", "A random 75 early fragments were searched again, about three times as hard and from another seed. In rev-vdW-DF2 that found a state over 0.1 eV lower (3% of a mean formation energy) in 6 of them, by at most 0.8 eV. The larger ones among them had had about 50 to 65 starts on PET-MAD, where later ones have 112."], "formation_energy_eV": {"reaction": "CH4(g) + SiH4(g) + HF(g) → SiFCH3* + 3 H2(g)", "rev-vdW-DF2": -1.41, "r²SCAN+rVV10": -1.44, "optB88-vdW": -1.4, "RPBE": -0.67, "range": "0.77 eV, 63% of their mean size (0.04 eV without RPBE)", "signs": "agree"}, "in_rev-vdW-DF2": {"bonded": "Si to 2 Si and 1 Ti", "bonds_to_the_slab_Å": {"Si5–Ti(s)": [2.53], "Si5–Si(s)": [2.57, 2.6]}, "own_bonds_Å": {"C1–H2": 1.1, "C1–H3": 1.1, "C1–H4": 1.1, "C1–Si5": 1.88, "Si5–F6": 1.63}, "bader_charge_e": -0.1, "bader_charges_e": {"C1": -0.72, "H2": 0.03, "H3": 0.03, "H4": 0.03, "Si5": 1.41, "F6": -0.87}, "work_function_eV": {"clean": 4.68, "with_it": 4.63}, "d_band_centre_of_the_bonded_atoms_when_clean_eV": 1.13, "largest_move_of_a_slab_atom_Å": 0.05, "wavenumbers_cm-1": "38 69 106 147 155 186 249 299 671 732 750 806 1223 1386 1390 2936 3008 3041", "poses_and_their_eV_above_it_on_the_structures_mesh": [["Si to 2 Si and 1 Ti", 0.0], ["Si to 2 Si and 1 Ti", 0.12], ["Si to 1 Si and 1 Ti", 0.12]], "structure_Å": "C1 0.00 0.00 2.39; H2 -0.75 0.05 3.20; H3 1.00 -0.02 2.86; H4 -0.14 -0.92 1.82; Si5 -0.15 1.55 1.34; F6 -0.03 2.71 2.49; Ti(s) -0.49 2.48 -0.99; Si(s) 1.44 0.95 -0.63; Si(s) -2.21 0.82 -0.01"}, "run_times": ["a search for a fragment's poses with the learned potential PET-MAD (78 atoms): 866 s on 16 vCPUs (AMD EPYC).", "relaxations with a learned potential, and not DFT (78 atoms): 31 s on one shared H100.", "rev-vdW-DF2 relaxation of a slab, 6 runs (72 to 78 atoms): 25 to 216 s each on 16 vCPUs (AMD EPYC).", "rev-vdW-DF2 single point on a slab, with a search for lower electronic states, 3 runs (72 to 78 atoms): 15 to 362 s each on 16 vCPUs (AMD EPYC).", "r²SCAN+rVV10 single point on a slab, with a search for lower electronic states, 2 runs (72 to 78 atoms): 68 to 153 s each on 16 vCPUs (AMD EPYC).", "optB88-vdW single point on a slab, with a search for lower electronic states, 2 runs (72 to 78 atoms): 23 to 48 s each on 16 vCPUs (AMD EPYC).", "RPBE single point on a slab, with a search for lower electronic states, 2 runs (72 to 78 atoms): 31 to 54 s each on 16 vCPUs (AMD EPYC).", "rev-vdW-DF2 force constants of an adsorbate by finite differences in the DFT code (78 atoms): 777 s on 16 vCPUs (AMD EPYC)."]}